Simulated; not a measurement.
{"formula": "Pd2InAl", "space_group": "P4/mmm", "property": "optical response and colour of a metal", "method": {"name": "r²SCAN", "program": "dft", "known_error": "In our tests on 21 metals, its reflectance near 633 nm missed the measured one by 4 percentage points in the median, but by 19 to 28 in copper, TiN and AuAl₂, and in an earlier test by 38 in VN."}, "notes": ["The spectrum is that of independent particles, without local fields or spin–orbit coupling. The free electrons' damping isn't calculated, but taken as 0.1 eV. The transitions between bands are smeared by 0.1 eV, and their lifetimes, which would smooth peaks and dips, are left out.", "A reflectance is a flat surface's at normal incidence, and the colour is that of its mirror reflection in daylight. They and ε are means over polarisations. The film is free-standing and has that mean ε, and the sunlight is AM1.5G. The sphere is far smaller than the wavelength, and a value for a range is a mean over photon energy. The dip is the lowest clear local minimum from 390 to 750 nm, and its place is only rough.", "The lowest plasmon is taken as the first energy at which ε₁ rises through zero with an ε₂ under 2, or under 5 if that zero is sharp. The strongest peak of energy loss can lie far higher. Over 8 eV ε₁ often grazes zero, so the plasmon can be many eV wide, and another zero could have counted. Its energy hasn't been tested against measurement."], "values": {"unscreened_plasma_energy_of_free_electrons_eV": 7.51, "least_unscreened_plasma_energy_over_polarisations_eV": 6.86, "polarisation_of_plasmon_and_onset": "across c", "lowest_plasmon_eV": 14.54, "interband_onset_eV": null, "reflectance_percent": {"450 nm": 46, "550 nm": 43, "633 nm": 50, "650 nm": 56}, "permittivity_at_633_nm": {"ε1": -2.0, "ε2": 7.8}, "dip_in_reflectance": {"wavelength_nm": 580, "reflectance_percent": 41}, "interband_ε2": {"0.5 eV": 19, "0.75 eV": 5.3, "1 eV": 2.7, "1.25 eV": 1.9, "1.5 eV": 3.9, "2 eV": 7.5, "3 eV": 9.0, "5 eV": 6.8}, "plasmonic_quality_−ε1/ε2_at_633_nm": 0.25, "colour_CIELAB": {"L*": 72, "a*": 3, "b*": -2, "C*": 4}, "sunlight_absorbed_by_an_opaque_piece_percent": 32, "daylight_through_a_10_nm_film_percent": 39, "width_of_hyperbolic_range_eV": 0.0, "absorption_of_a_small_sphere_in_water_um2_per_um3": {"400 to 700 nm": 26, "700 to 1350 nm": 4.7}, "mean_interband_ε2_from_800_to_2500_nm": 4.7}, "structure": {"cell": {"a": 3.065, "c": 6.74}, "sites": [["Pd", "2g", 0, 0, 0.2828], ["In", "1c", 0.5, 0.5, 0], ["Al", "1d", 0.5, 0.5, 0.5]], "relaxed_in": "r²SCAN", "starting_structure": "a calculated one from the Alexandria database"}, "ground_state": {"method": "r²SCAN", "program": "dft", "energy_above_hull_meV_per_atom": 14, "magnetic_order": "none"}, "notes_on_the_results": {"notes": ["The free electrons' plasma energy is 7.51 eV (7.8 across c and 6.9 along c). The plasmon is given for light polarised across c, where the crystal conducts best. That polarisation's ε₁ first rises through zero at 2.20 eV, but with an ε₂ of 7.3 that is too damped to count as a plasmon. The lowest zero that is sharp, or has little loss, is the plasmon at 14.54 eV.", "Up to 8 eV, the mean ε₂ of the transitions between bands has a local peak of 12 at 2.4 eV. For light polarised across c, the ε₂ of the transitions between bands is already over 1 at 0.3 eV, the lowest energy that is looked at, so no onset is given. A clear window, in which it stays under 1 just above the plasmon, is looked for only where the plasmon lies under 5 eV.", "At 633 nm, by axis, ε is −3.2 + 4.4i across c and 0.43 + 15i along c. Depending on the polarisation, it reflects 51% across c and 48% along c, a contrast of 2 points by the unrounded values.", "Between 0.5 and 5 eV, a small sphere of it in water absorbs with its most prominent peak at 1.92 eV, where its cross-section for each volume is 38 μm² per μm³ and ε is −4.1 + 4.0i for the polarisation that absorbs most. By 5 eV that cross-section has risen further, to 64. The sphere's plasmon needs ε₁ near −3.5 and a small ε₂.", "From 2.94 eV to 5.53 eV, ε₁ is negative for one polarisation and positive for another, and that is the widest of several such stretches. But to count as hyperbolic it has to be larger in size than ε₂ in both, and no such range is 0.05 eV wide. Within that stretch it comes nearest at 4.48 eV, where ε is 0.94 + 7.5i across c and −1.1 + 7.1i along c."]}, "run_times": {"this_property": ["r²SCAN single point with independent-particle optics (4 atoms, 968 k-points, 484-point k-mesh for the optics, 57 bands, k·p interpolation between the k-points): 39 s on 4 vCPUs (AMD EPYC)."]}}